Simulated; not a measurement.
{"material": "β-Al₀.₂₅In₀.₂₅Ga₁.₅O₃/β-Ga₂O₃ on β-Al₀.₂₅Ga₁.₇₅O₃(010)", "family": "junctions of β-Ga₂O₃'s alloys", "design": {"substrate": "beta-Al0.25Ga1.75O3", "face": "010", "first": "beta-Al0.25In0.25Ga1.5O3", "second": "beta-Ga2O3"}, "junction": "β-Al₀.₂₅In₀.₂₅Ga₁.₅O₃/β-Ga₂O₃ on β-Al₀.₂₅Ga₁.₇₅O₃(010)", "structure": "β-gallia", "substrate": "β-Al₀.₂₅Ga₁.₇₅O₃", "face": "(010)", "method": {"program": "dft", "version": "0.2.0 for most permittivities and relaxations of superlattices", "settings": "PAW at 520 eV. Each layer is relaxed in r²SCAN as a strained bulk crystal. Its band edges are those of a dielectric-dependent hybrid, which is PBE0 with its share of exact exchange set once to the inverse of the layer's electronic permittivity in r²SCAN. r²SCAN adds the shifts from a finer k-mesh and from spin–orbit coupling. The potentials at the atoms of an r²SCAN superlattice line up the two layers, whose middles are held while the interfaces relax, and the barriers are the mean of its two interfaces'."}, "check_against_measurements": {"summary": "The barrier for electrons was compared with 10 measured junctions of β-(Al,Ga)₂O₃ on β-Ga₂O₃ (Bhuiyan et al., 2020, 2021 and 2023; Wakabayashi et al., 2018), each a valence offset from photoemission plus measured gaps, with up to 52% Al, which was rounded to eighths. Its mean error was 0.07 eV in a value and 0.12 eV in a change between two junctions, but nine of the ten come from one laboratory and are uncertain by 0.15 to 0.2 eV, and four are on (100), which isn't offered here since its calculated value depends by up to 0.2 eV on where the alloy's cell is cut. The barrier for holes, on which the type of alignment rests, failed its check, and the face's effect, alloys with In or more Al, other substrates and the gaps are unchecked.", "properties": {"barrier for electrons": {"bar": "met", "least_change_taken_as_resolved": "0.2 eV"}}, "failed": {"barrier for holes": "an error in a change of 0.133 eV, against a bar of 0.06 and 0.125 for predicting no change"}}, "warnings": "An alloy is one small ordered cell, the interfaces are undoped, and the atoms don't vibrate. Whether a layer could be grown, or would relax its strain, separate or take another structure, is untested.", "definitions": "The barrier for electrons is the second layer's conduction edge less the first's, and that for holes is the first's valence edge less the second's. Of the four methods, the last is the result, and the only one that the check against measurements speaks of. The substrate only sets the lattice in the plane. Strain is positive under tension, against a lattice that in an alloy is interpolated linearly between calculated ones.", "barriers_from_the_first_layer_into_the_second_eV": {"r²SCAN": {"electrons": 0.0, "holes": 0.089}, "HSE06": {"electrons": 0.027, "holes": 0.092}, "dielectric-dependent hybrid": {"electrons": 0.009, "holes": 0.059}, "that hybrid with spin–orbit coupling": {"electrons": 0.009, "holes": 0.058}}, "calculated_alignment": "between straddling and staggered, as one barrier is under 0.1 eV", "layers": [{"material": "β-Al₀.₂₅In₀.₂₅Ga₁.₅O₃", "is_an_ordered_model_of_an_alloy": true, "strains_along_the_cell_vectors_in_the_plane_percent": [-0.91, -1.47], "principal_strains_in_the_plane_percent": [-1.81, -0.77], "strain_along_the_growth_percent": 0.75, "mean_bonds_A": {"In–O": 2.127, "Ga–O": 2.0, "Al–O": 1.946, "Ga–O in tetrahedra": 1.839}, "electronic_permittivity_r2scan": 3.69, "share_of_exact_exchange": 0.271, "orbitals_of_the_edges_r2scan": {"valence": {"O 2p": 0.985, "Ga 3d": 0.011}, "conduction": {"O 2s": 0.307, "O 2p": 0.038, "In 5s": 0.118, "Ga 4s": 0.487, "Ga 4p": 0.01, "Al 3s": 0.038}}, "gap_eV": {"r²SCAN": 2.987, "HSE06": 4.106, "dielectric-dependent hybrid": 5.038, "that hybrid with spin–orbit coupling": 5.039}, "structure_before_relaxing_A": {"symbols": ["O", "O", "O", "O", "O", "O", "O", "O", "O", "O", "O", "O", "In", "Ga", "Ga", "Al", "Ga", "Ga", "Ga", "Ga"], "cell": [[5.785, 0.0, 0.0], [-2.9179, 11.843862, 0.0], [0.0, 0.0, 3.094023]], "positions": [[0.154896, 1.954237, 0.0], [2.752158, 2.048988, 0.0], [0.039466, 5.874555, 0.0], [2.827633, 5.969306, 0.0], [0.114941, 9.794874, 0.0], [2.712203, 9.889625, 0.0], [4.286583, 0.047375, 1.547011], [1.573892, 3.872943, 1.547011], [4.171153, 3.967694, 1.547011], [-1.304054, 7.876168, 1.547011], [1.293208, 7.970919, 1.547011], [-1.419484, 11.796486, 1.547011], [2.976424, 4.026913, 0.0], [-0.109324, 7.816949, 0.0], [1.349626, 1.895018, 1.547011], [1.517474, 9.948844, 1.547011], [4.336464, 1.065948, 0.0], [-1.469364, 10.777914, 0.0], [-0.010414, 4.855983, 1.547011], [2.877514, 6.987878, 1.547011]]}, "structure_after_relaxing_A": {"symbols": ["O", "O", "O", "O", "O", "O", "O", "O", "O", "O", "O", "O", "In", "Ga", "Ga", "Al", "Ga", "Ga", "Ga", "Ga"], "cell": [[5.785, 0.0, 0.0], [-2.9179, 11.843862, 0.0], [0.0, 0.0, 3.093067]], "positions": [[0.105849, 1.81998, 0.0], [2.689978, 1.885743, 0.0], [0.091205, 5.96094, 0.0], [2.87409, 6.164161, 0.0], [0.152513, 9.838419, 0.0], [2.642311, 9.889131, 0.0], [4.281911, -0.0576, 1.546534], [1.48572, 3.80589, 1.546534], [4.348809, 3.938535, 1.546534], [-1.252983, 7.975357, 1.546534], [1.304293, 8.083851, 1.546534], [-1.468505, 11.703979, 1.546534], [2.980587, 4.041826, 0.0], [-0.069466, 7.885078, 0.0], [1.27373, 1.772054, 1.546534], [1.498665, 9.966135, 1.546534], [4.285158, 0.938966, 0.0], [-1.501737, 10.711446, 0.0], [0.04379, 4.955369, 1.546534], [2.90508, 7.159357, 1.546534]]}}, {"material": "β-Ga₂O₃", "is_an_ordered_model_of_an_alloy": false, "strains_along_the_cell_vectors_in_the_plane_percent": [-0.41, -0.46], "principal_strains_in_the_plane_percent": [-0.48, -0.41], "strain_along_the_growth_percent": 0.27, "mean_bonds_A": {"Ga–O": 1.994, "Ga–O in tetrahedra": 1.841}, "electronic_permittivity_r2scan": 3.76, "share_of_exact_exchange": 0.266, "orbitals_of_the_edges_r2scan": {"valence": {"O 2p": 0.986, "Ga 4p": 0.005, "Ga 3d": 0.007}, "conduction": {"O 2s": 0.32, "O 2p": 0.01, "Ga 4s": 0.66, "Ga 4p": 0.01}}, "gap_eV": {"r²SCAN": 3.076, "HSE06": 4.225, "dielectric-dependent hybrid": 5.106, "that hybrid with spin–orbit coupling": 5.107}, "structure_before_relaxing_A": {"symbols": ["O", "O", "O", "O", "O", "O", "O", "O", "O", "O", "O", "O", "Ga", "Ga", "Ga", "Ga", "Ga", "Ga", "Ga", "Ga"], "cell": [[5.785, 0.0, 0.0], [-2.9179, 11.843862, 0.0], [0.0, 0.0, 3.047079]], "positions": [[0.154896, 1.954237, 0.0], [2.752158, 2.048988, 0.0], [0.039466, 5.874555, 0.0], [2.827633, 5.969306, 0.0], [0.114941, 9.794874, 0.0], [2.712203, 9.889625, 0.0], [4.286583, 0.047375, 1.523539], [1.573892, 3.872943, 1.523539], [4.171153, 3.967694, 1.523539], [-1.304054, 7.876168, 1.523539], [1.293208, 7.970919, 1.523539], [-1.419484, 11.796486, 1.523539], [2.976424, 4.026913, 0.0], [-0.109324, 7.816949, 0.0], [1.349626, 1.895018, 1.523539], [1.517474, 9.948844, 1.523539], [4.336464, 1.065948, 0.0], [-1.469364, 10.777914, 0.0], [-0.010414, 4.855983, 1.523539], [2.877514, 6.987878, 1.523539]]}, "structure_after_relaxing_A": {"symbols": ["O", "O", "O", "O", "O", "O", "O", "O", "O", "O", "O", "O", "Ga", "Ga", "Ga", "Ga", "Ga", "Ga", "Ga", "Ga"], "cell": [[5.785, 0.0, 0.0], [-2.9179, 11.843862, 0.0], [0.0, 0.0, 3.047164]], "positions": [[0.150551, 1.952329, -0.0], [2.751075, 2.05019, -0.0], [0.031508, 5.878118, -0.0], [2.835592, 5.965744, -0.0], [0.116024, 9.793672, -0.0], [2.716549, 9.891533, -0.0], [4.294542, 0.043813, 1.523582], [1.574974, 3.871741, 1.523582], [4.175499, 3.969602, 1.523582], [-1.3084, 7.87426, 1.523582], [1.292125, 7.972121, 1.523582], [-1.427442, 11.800049, 1.523582], [2.973762, 4.039016, -0.0], [-0.106662, 7.804845, 0.0], [1.352288, 1.882915, 1.523582], [1.514812, 9.960947, 1.523582], [4.333182, 1.069778, -0.0], [-1.466082, 10.774084, 0.0], [-0.007132, 4.852153, 1.523582], [2.874232, 6.991709, 1.523582]]}}], "superlattice": {"thicknesses_A": {"β-Al₀.₂₅In₀.₂₅Ga₁.₅O₃": 10.8, "β-Ga₂O₃": 10.7}, "atoms_held": [2, 5, 9, 12, 16, 19, 22, 25, 29, 32, 36, 39, 44, 47, 50, 53, 58, 61, 64, 67, 71, 74, 78, 81, 85, 88, 93, 96, 100, 103, 107, 110, 113, 116, 121, 124, 127, 130, 135, 138], "structure_before_relaxing_A": {"symbols": ["O", "O", "O", "O", "O", "O", "O", "O", "O", "O", "O", "O", "O", "O", "O", "O", "O", "O", "O", "O", "O", "O", "O", "O", "O", "O", "O", "O", "O", "O", "O", "O", "O", "O", "O", "O", "O", "O", "O", "O", "O", "O", "In", "In", "In", "In", "Ga", "Ga", "Ga", "Ga", "Ga", "Ga", "Al", "Al", "Al", "Al", "Ga", "Ga", "Ga", "Ga", "Ga", "Ga", "Ga", "Ga", "Ga", "Ga", "Ga", "Ga", "Ga", "Ga", "O", "O", "O", "O", "O", "O", "O", "O", "O", "O", "O", "O", "O", "O", "O", "O", "O", "O", "O", "O", "O", "O", "O", "O", "O", "O", "O", "O", "O", "O", "O", "O", "O", "O", "O", "O", "O", "O", "O", "O", "O", "O", "Ga", "Ga", "Ga", "Ga", "Ga", "Ga", "Ga", "Ga", "Ga", "Ga", "Ga", "Ga", "Ga", "Ga", "Ga", "Ga", "Ga", "Ga", "Ga", "Ga", "Ga", "Ga", "Ga", "Ga", "Ga", "Ga", "Ga", "Ga"], "cell": [[5.785, 0.0, 0.0], [-2.9179, 11.843862, 0.0], [0.0, 0.0, 21.490808]], "positions": [[0.105849, 1.81998, -0.0], [0.105849, 1.81998, 3.093067], [0.105849, 1.81998, 6.186134], [0.105849, 1.81998, 9.279201], [2.689978, 1.885743, 3.093067], [2.689978, 1.885743, 6.186134], [2.689978, 1.885743, 9.279201], [0.091205, 5.96094, -0.0], [0.091205, 5.96094, 3.093067], [0.091205, 5.96094, 6.186134], [0.091205, 5.96094, 9.279201], [2.87409, 6.164161, 3.093067], [2.87409, 6.164161, 6.186134], [2.87409, 6.164161, 9.279201], [0.152513, 9.838419, -0.0], [0.152513, 9.838419, 3.093067], [0.152513, 9.838419, 6.186134], [0.152513, 9.838419, 9.279201], [2.642311, 9.889131, 3.093067], [2.642311, 9.889131, 6.186134], [2.642311, 9.889131, 9.279201], [1.364011, 11.786262, 1.546534], [1.364011, 11.786262, 4.639601], [1.364011, 11.786262, 7.732668], [1.48572, 3.80589, 1.546534], [1.48572, 3.80589, 4.639601], [1.48572, 3.80589, 7.732668], [1.48572, 3.80589, 10.825735], [4.348809, 3.938535, 1.546534], [4.348809, 3.938535, 4.639601], [4.348809, 3.938535, 7.732668], [-1.252983, 7.975357, 1.546534], [-1.252983, 7.975357, 4.639601], [-1.252983, 7.975357, 7.732668], [-1.252983, 7.975357, 10.825735], [1.304293, 8.083851, 1.546534], [1.304293, 8.083851, 4.639601], [1.304293, 8.083851, 7.732668], [-1.468505, 11.703979, 1.546534], [-1.468505, 11.703979, 4.639601], [-1.468505, 11.703979, 7.732668], [-1.468505, 11.703979, 10.825735], [2.980587, 4.041826, -0.0], [2.980587, 4.041826, 3.093067], [2.980587, 4.041826, 6.186134], [2.980587, 4.041826, 9.279201], [-0.069466, 7.885078, 3.093067], [-0.069466, 7.885078, 6.186134], [-0.069466, 7.885078, 9.279201], [1.27373, 1.772054, 1.546534], [1.27373, 1.772054, 4.639601], [1.27373, 1.772054, 7.732668], [1.498665, 9.966135, 1.546534], [1.498665, 9.966135, 4.639601], [1.498665, 9.966135, 7.732668], [1.498665, 9.966135, 10.825735], [4.285158, 0.938966, -0.0], [4.285158, 0.938966, 3.093067], [4.285158, 0.938966, 6.186134], [4.285158, 0.938966, 9.279201], [-1.501737, 10.711446, 3.093067], [-1.501737, 10.711446, 6.186134], [-1.501737, 10.711446, 9.279201], [0.04379, 4.955369, 1.546534], [0.04379, 4.955369, 4.639601], [0.04379, 4.955369, 7.732668], [2.90508, 7.159357, 1.546534], [2.90508, 7.159357, 4.639601], [2.90508, 7.159357, 7.732668], [2.90508, 7.159357, 10.825735], [0.150551, 1.952329, 12.349316], [0.150551, 1.952329, 15.39648], [0.150551, 1.952329, 18.443644], [2.751075, 2.05019, 12.349316], [2.751075, 2.05019, 15.39648], [2.751075, 2.05019, 18.443644], [2.751075, 2.05019, 0.0], [0.031508, 5.878118, 12.349316], [0.031508, 5.878118, 15.39648], [0.031508, 5.878118, 18.443644], [2.835592, 5.965744, 12.349316], [2.835592, 5.965744, 15.39648], [2.835592, 5.965744, 18.443644], [2.835592, 5.965744, 0.0], [0.116024, 9.793672, 12.349316], [0.116024, 9.793672, 15.39648], [0.116024, 9.793672, 18.443644], [2.716549, 9.891533, 12.349316], [2.716549, 9.891533, 15.39648], [2.716549, 9.891533, 18.443644], [2.716549, 9.891533, 0.0], [4.294542, 0.043813, 10.825734], [4.294542, 0.043813, 13.872898], [4.294542, 0.043813, 16.920062], [4.294542, 0.043813, 19.967226], [1.574974, 3.871741, 13.872898], [1.574974, 3.871741, 16.920062], [1.574974, 3.871741, 19.967226], [4.175499, 3.969602, 10.825734], [4.175499, 3.969602, 13.872898], [4.175499, 3.969602, 16.920062], [4.175499, 3.969602, 19.967226], [-1.3084, 7.87426, 13.872898], [-1.3084, 7.87426, 16.920062], [-1.3084, 7.87426, 19.967226], [1.292125, 7.972121, 10.825734], [1.292125, 7.972121, 13.872898], [1.292125, 7.972121, 16.920062], [1.292125, 7.972121, 19.967226], [-1.427442, 11.800049, 13.872898], [-1.427442, 11.800049, 16.920062], [-1.427442, 11.800049, 19.967226], [2.973762, 4.039016, 12.349316], [2.973762, 4.039016, 15.39648], [2.973762, 4.039016, 18.443644], [-0.106662, 7.804845, 12.349316], [-0.106662, 7.804845, 15.39648], [-0.106662, 7.804845, 18.443644], [-0.106662, 7.804845, 0.0], [1.352288, 1.882915, 10.825734], [1.352288, 1.882915, 13.872898], [1.352288, 1.882915, 16.920062], [1.352288, 1.882915, 19.967226], [1.514812, 9.960947, 13.872898], [1.514812, 9.960947, 16.920062], [1.514812, 9.960947, 19.967226], [4.333182, 1.069778, 12.349316], [4.333182, 1.069778, 15.39648], [4.333182, 1.069778, 18.443644], [-1.466082, 10.774084, 12.349316], [-1.466082, 10.774084, 15.39648], [-1.466082, 10.774084, 18.443644], [-1.466082, 10.774084, 0.0], [-0.007132, 4.852153, 10.825734], [-0.007132, 4.852153, 13.872898], [-0.007132, 4.852153, 16.920062], [-0.007132, 4.852153, 19.967226], [2.874232, 6.991709, 13.872898], [2.874232, 6.991709, 16.920062], [2.874232, 6.991709, 19.967226]]}, "structure_after_relaxing_A": {"symbols": ["O", "O", "O", "O", "O", "O", "O", "O", "O", "O", "O", "O", "O", "O", "O", "O", "O", "O", "O", "O", "O", "O", "O", "O", "O", "O", "O", "O", "O", "O", "O", "O", "O", "O", "O", "O", "O", "O", "O", "O", "O", "O", "In", "In", "In", "In", "Ga", "Ga", "Ga", "Ga", "Ga", "Ga", "Al", "Al", "Al", "Al", "Ga", "Ga", "Ga", "Ga", "Ga", "Ga", "Ga", "Ga", "Ga", "Ga", "Ga", "Ga", "Ga", "Ga", "O", "O", "O", "O", "O", "O", "O", "O", "O", "O", "O", "O", "O", "O", "O", "O", "O", "O", "O", "O", "O", "O", "O", "O", "O", "O", "O", "O", "O", "O", "O", "O", "O", "O", "O", "O", "O", "O", "O", "O", "O", "O", "Ga", "Ga", "Ga", "Ga", "Ga", "Ga", "Ga", "Ga", "Ga", "Ga", "Ga", "Ga", "Ga", "Ga", "Ga", "Ga", "Ga", "Ga", "Ga", "Ga", "Ga", "Ga", "Ga", "Ga", "Ga", "Ga", "Ga", "Ga"], "cell": [[5.785, 0.0, 0.0], [-2.9179, 11.843862, 0.0], [0.0, 0.0, 21.490808]], "positions": [[0.114497, 1.880514, 0.012937], [0.10107, 1.836936, 3.102431], [0.105849, 1.81998, 6.186134], [0.10604, 1.867866, 9.280886], [2.68918, 1.892829, 3.10659], [2.689978, 1.885743, 6.186134], [2.700113, 1.901905, 9.275826], [0.053251, 5.91061, -0.011087], [0.086392, 5.949561, 3.090441], [0.091205, 5.96094, 6.186134], [0.059995, 5.912831, 9.302409], [2.870946, 6.157518, 3.105703], [2.87409, 6.164161, 6.186134], [2.85118, 6.144674, 9.253631], [0.136159, 9.820691, 0.06591], [0.151145, 9.839616, 3.098616], [0.152513, 9.838419, 6.186134], [0.145314, 9.827755, 9.284129], [2.643345, 9.886834, 3.107083], [2.642311, 9.889131, 6.186134], [2.641474, 9.905003, 9.262856], [1.367594, 11.796541, 1.560343], [1.364011, 11.786262, 4.639601], [1.362539, 11.78919, 7.734143], [1.498757, 3.810999, 1.541572], [1.48572, 3.80589, 4.639601], [1.496066, 3.807702, 7.745844], [1.53128, 3.836211, 10.914525], [4.347027, 3.914919, 1.530613], [4.348809, 3.938535, 4.639601], [4.340383, 3.935018, 7.751236], [-1.252853, 7.951968, 1.56182], [-1.252983, 7.975357, 4.639601], [-1.250074, 7.965358, 7.736213], [-1.280552, 7.919256, 10.815675], [1.295344, 8.070414, 1.565711], [1.304293, 8.083851, 4.639601], [1.300165, 8.079675, 7.735873], [-1.464901, 11.734521, 1.570475], [-1.468505, 11.703979, 4.639601], [-1.468538, 11.715896, 7.728662], [-1.449272, 11.753122, 10.79991], [2.994449, 4.047214, -0.0355], [2.986176, 4.044974, 3.087868], [2.980587, 4.041826, 6.186134], [2.994573, 4.045812, 9.326897], [-0.068521, 7.874742, 3.097478], [-0.069466, 7.885078, 6.186134], [-0.077393, 7.853086, 9.288095], [1.2795, 1.79954, 1.564924], [1.27373, 1.772054, 4.639601], [1.279138, 1.78849, 7.728717], [1.485373, 9.963943, 1.582681], [1.498665, 9.966135, 4.639601], [1.496615, 9.96399, 7.729092], [1.489561, 9.960826, 10.788431], [4.3044, 0.978839, 0.036962], [4.284595, 0.950895, 3.104565], [4.285158, 0.938966, 6.186134], [4.29925, 0.952501, 9.271845], [-1.50333, 10.713319, 3.097912], [-1.501737, 10.711446, 6.186134], [-1.499201, 10.723348, 9.273154], [0.042105, 4.93624, 1.549006], [0.04379, 4.955369, 4.639601], [0.044444, 4.944128, 7.733084], [2.898353, 7.159262, 1.566143], [2.90508, 7.159357, 4.639601], [2.903496, 7.158297, 7.728367], [2.883186, 7.081978, 10.828533], [0.140631, 1.885526, 12.347312], [0.150551, 1.952329, 15.39648], [0.151794, 1.904458, 18.438268], [2.743404, 2.022815, 12.348929], [2.751075, 2.05019, 15.39648], [2.740087, 2.031542, 18.444979], [2.696775, 1.905896, 0.020966], [0.059895, 5.93009, 12.369396], [0.031508, 5.878118, 15.39648], [0.056405, 5.921703, 18.416375], [2.841972, 5.990472, 12.321453], [2.835592, 5.965744, 15.39648], [2.845941, 5.987572, 18.466552], [2.854105, 6.141464, 0.044716], [0.129814, 9.811708, 12.300897], [0.116024, 9.793672, 15.39648], [0.120704, 9.803769, 18.434527], [2.676062, 9.893461, 12.274121], [2.716549, 9.891533, 15.39648], [2.715276, 9.872602, 18.452783], [2.674747, 9.884664, 0.093613], [4.28344, -0.037334, 10.821042], [4.287642, 0.033887, 13.877604], [4.294542, 0.043813, 16.920062], [4.285975, 0.019919, 19.964713], [1.56983, 3.866999, 13.873661], [1.574974, 3.871741, 16.920062], [1.533986, 3.841326, 19.874034], [4.258607, 3.953793, 10.980867], [4.178062, 3.982888, 13.894063], [4.175499, 3.969602, 16.920062], [4.26241, 3.946885, 19.810899], [-1.312301, 7.894387, 13.870102], [-1.3084, 7.87426, 16.920062], [-1.285837, 7.931416, 19.972396], [1.304199, 8.05428, 10.810984], [1.297841, 7.98548, 13.870799], [1.292125, 7.972121, 16.920062], [1.288223, 8.00589, 19.974809], [-1.437755, 11.771742, 13.857588], [-1.427442, 11.800049, 16.920062], [-1.455714, 11.744064, 19.985611], [2.964812, 4.030124, 12.396037], [2.973762, 4.039016, 15.39648], [2.962597, 4.035905, 18.403172], [-0.096011, 7.845295, 12.351542], [-0.106662, 7.804845, 15.39648], [-0.10006, 7.836356, 18.433292], [-0.085029, 7.850014, 0.011721], [1.309889, 1.822553, 10.811774], [1.345607, 1.855882, 13.862495], [1.352288, 1.882915, 16.920062], [1.315972, 1.822954, 19.973055], [1.524588, 9.964645, 13.855353], [1.514812, 9.960947, 16.920062], [1.524894, 9.967211, 19.996085], [4.312403, 1.024411, 12.32832], [4.333182, 1.069778, 15.39648], [4.319815, 1.060117, 18.4478], [-1.486836, 10.743389, 12.328913], [-1.466082, 10.774084, 15.39648], [-1.471222, 10.763042, 18.438057], [-1.487046, 10.735253, 0.034372], [0.016713, 4.901711, 10.855809], [-0.005382, 4.864145, 13.868713], [-0.007132, 4.852153, 16.920062], [0.017257, 4.899386, 19.929356], [2.877024, 6.993564, 13.866283], [2.874232, 6.991709, 16.920062], [2.890585, 7.071318, 19.959044]]}}, "run_times": ["r²SCAN relaxation of a strained layer in the DFT code, 2 runs (20 atoms): 21 to 72 s each on 16 vCPUs (AMD EPYC, Intel Xeon).", "r²SCAN bands and permittivity of a strained layer in the DFT code, 2 runs (20 atoms): 116 to 204 s each on 16 vCPUs (AMD EPYC, Intel Xeon).", "r²SCAN, HSE06, dielectric-dependent hybrid and spin–orbit levels of a strained layer in the DFT code, 2 runs (20 atoms): 73 to 137 s each on 16 vCPUs (AMD EPYC, Intel Xeon).", "r²SCAN relaxation of the superlattice (140 atoms): 235 s on 16 vCPUs (Intel Xeon)."]}